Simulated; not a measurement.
{"formula": "Sc4Ni2Ru", "space_group": "R-3m", "property": "Mössbauer parameters", "of": {"nucleus": "99Ru"}, "method": {"name": "r²SCAN", "program": "dft", "known_error": "In our tests its isomer shifts missed 11 measured ones by 0.06 mm/s on average, of a range of 1.9."}, "notes": ["The parameters are for atoms at rest. Velocities are for the γ ray of 89.4 keV. The coupling is eQVzz, for the excited level's tabulated quadrupole moment Q of +231 mb (Stone, IAEA, INDC(NDS)-0833, 2021).", "The isomer shift is against Ru metal, from the density at the nucleus by a straight line that is fitted to the measured shifts of 11 sites. Four of those are complex ions, which we calculated in salts of our own choice. We haven't compared this nucleus's calculated couplings with measured ones."], "structure": {"cell": {"a": 4.448, "c": 21.742}, "sites": [["Sc", "6c", 0, 0, 0.1252], ["Sc", "6c", 0, 0, 0.3772], ["Ni", "6c", 0, 0, 0.253], ["Ru", "3a", 0, 0, 0]], "relaxed_in": "r²SCAN", "starting_structure": "a calculated one from the Alexandria database"}, "values": {"sites": {"Ru": {"isomer_shift_mm_per_s": 0.01, "quadrupole_coupling_mm_per_s": 0.05, "Vzz_1e21_V_per_m2": 0.65, "asymmetry": 0, "Vzz_axis": "along c (towards a neighbouring Sc)"}}}, "ground_state": {"method": "r²SCAN", "program": "dft", "energy_above_hull_meV_per_atom": 46, "magnetic_order": "none"}, "notes_on_the_results": {"notes": ["By Löwdin's projections, Ru's d orbitals hold 7.66 electrons, and dxy + dx²−y² − (dxz + dyz)/2 − dz² is +0.03, with z along the axis of Vzz. These counts move charge from anions to cations, so they compare only between sites with like neighbours, and to about 0.03 electron. A positive imbalance makes Vzz more positive, but uneven p orbitals, which aren't counted, often outweigh it."]}, "run_times": {"this_property": ["r²SCAN single point with electric field gradients (7 atoms, 4,000 k-points): 17 s on 16 vCPUs (AMD EPYC).", "r²SCAN single point with electric field gradients (7 atoms, 1,372 k-points): 29 s on 4 vCPUs (Intel Xeon).", "r²SCAN single point (7 atoms, 864 k-points): 28 s on 4 vCPUs (Intel Xeon).", "Together these used 8.3 vCPU-minutes."]}}